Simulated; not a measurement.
{"material": "K on β-Ga₂O₃(001)", "family": "contacts to zinc oxide and gallium oxide", "design": {"semiconductor": "beta-Ga2O3", "face": "(001)", "contact": "K"}, "name": "K on β-Ga₂O₃(001)", "semiconductor": "beta-Ga2O3", "semiconductor_face": "(001)", "contact": "K", "contact_structure": "bcc", "contact_space_group": "Im-3m", "spin": "none, so any magnetic order is left out", "terminating_element": null, "segregated_element": null, "method": "Periodic cells of alternating semiconductor and contact, each with two interfaces and its own orientation of the contact, which takes the strain. The learned potential PET-MAD chose each cell's endings and arrangement. The DFT code then relaxed all but the semiconductor's middle in r²SCAN (PAW, 480 eV). A barrier joins r²SCAN's Fermi level to the bulk's HSE06 band edges through the electrostatic potential in that middle. It and the interface energy are means of the cell's two interfaces. The interface energy is against the bulk semiconductor and the strained contact, whose strain energy is the learned potential's, at the chemical potentials given, which are in the middle of any range that is left free, and against the pure element for any added atoms. That with no reservoir has each cell at the potentials that favour it least, of those that the two crystals allow. A relaxation has settled once its forces are under 0.12 eV/Å and the next step promises under 0.03 eV, or once they are under 0.35 eV/Å and two steps have gained under 0.03 eV.", "check_against_measurements": {"summary": "This method failed its comparison with measurements on such contacts. Against published electron barriers of 28 contacts on ZnO and β-Ga₂O₃, it was 0.57 eV off (root mean square), and 0.28 eV too low on average. The difference between two contacts was 0.75 eV off, which is worse than the 0.25 eV of predicting none, as it makes barriers vary with the metal far more than measured ones do. Compounds and interface energies are unchecked. That comparison came before the search was made to favour stoichiometric faces, and a rerun of most of its cases was still worse than predicting none. The calculated gaps of ZnO and β-Ga₂O₃ are only 2.50 and 4.19 eV, against a measured 3.35 (as quoted in Allen's thesis, University of Canterbury, 2008) and 4.88 (as quoted by Mock et al., Physical Review B 96, 245205, 2017), so hole barriers are probably too low. So these values are this method's, and aren't known to be a real contact's.", "properties": {}}, "notes": ["every interface is clean and at 0 K; the search lets the outer 3 to 4 Å of each crystal mix, which for a reactive metal can take up most or all of the contact, as that may be only 11 Å thick", "the search is short and can miss the lowest arrangement, and the barriers have no image lowering or band bending", "the k-mesh is shifted to leave out the zone's centre, so states at a band's very edge aren't sampled; a negative barrier means that the Fermi level lies in the band, and its size is rough", "in choosing the cells, any more or less O than a stoichiometric face has was priced at whichever end of the semiconductor's range of chemical potentials favours it least"], "caution": "Some of these results are doubtful; see the notes after them.", "electron_barrier_eV": -0.29, "hole_barrier_eV": 4.47, "hse06_band_gap_eV": 4.19, "interface_energy_J_per_m2": -0.74, "interface_energy_with_no_reservoir_J_per_m2": -0.04, "values_are": "means over the cells", "cells_without_a_result": 0, "barrier_standard_error_eV": 0.21, "barrier_standard_error_is": "from the difference between a cell's two interfaces", "chemical_potentials_against_the_elements_eV": {"Ga": -2.61, "O": -1.74, "K": 0.0}, "cells": [{"contact_face": "(211)", "contact_strains_percent": [6.3, 0.3], "area_angstrom2": 74.5, "formula": "Ga68K17O106", "electron_barrier_eV": -0.26, "hole_barrier_eV": 4.44, "interface_energy_J_per_m2": -0.91, "rough_electron_barriers_at_the_semiconductors_upper_and_lower_faces_from_the_field_in_its_middle_eV": [0.01, -0.53], "k_mesh": [4, 4, 1], "largest_force_eV_per_angstrom": 0.083, "relaxation_settled": true, "thickest_mixed_layer_angstrom": 2.1, "contact_atoms": 17, "contact_atoms_over_3.6_angstrom_from_the_semiconductors": 3, "structure_from_the_learned_potential": {"lattice_angstrom": [[4.557, 6.128, 0.0], [-7.596, 6.128, 0.0], [-2.709, 0.301, 36.555]], "species": ["K", "K", "K", "K", "K", "O", "O", "K", "O", "O", "O", "O", "Ga", "Ga", "O", "O", "O", "O", "Ga", "Ga", "Ga", "Ga", "Ga", "Ga", "O", "O", "O", "O", "O", "O", "O", "O", "Ga", "Ga", "O", "Ga", "Ga", "O", "O", "O", "Ga", "Ga", "Ga", "Ga", "O", "O", "O", "O", "O", "O", "O", "O", "Ga", "Ga", "Ga", "Ga", "O", "O", "O", "O", "Ga", "Ga", "Ga", "Ga", "O", "O", "O", "O", "O", "O", "O", "O", "Ga", "Ga", "Ga", "Ga", "O", "O", "O", "O", "Ga", "Ga", "Ga", "Ga", "O", "O", "O", "O", "O", "O", "O", "O", "Ga", "Ga", "Ga", "Ga", "O", "O", "O", "O", "Ga", "Ga", "Ga", "Ga", "O", "O", "O", "O", "O", "O", "O", "O", "Ga", "Ga", "Ga", "Ga", "O", "O", "O", "O", "Ga", "Ga", "Ga", "Ga", "O", "O", "O", "O", "O", "O", "O", "O", "Ga", "Ga", "Ga", "Ga", "O", "O", "O", "O", "Ga", "Ga", "Ga", "Ga", "O", "O", "O", "O", "O", "O", "O", "O", "Ga", "Ga", "Ga", "Ga", "O", "O", "O", "Ga", "O", "Ga", "Ga", "Ga", "O", "O", "O", "O", "O", "O", "O", "O", "Ga", "Ga", "Ga", "K", "K", "K", "K", "O", "O", "O", "O", "Ga", "K", "K", "K", "K", "K", "K", "K"], "cartesian_positions_angstrom": [[1.353, 5.726, -12.963], [-1.404, 7.696, -12.658], [-4.775, 6.1, -12.876], [-0.124, 1.56, -12.538], [-2.093, 4.109, -11.94], [1.42, 3.493, -12.119], [-0.221, 9.823, -12.119], [-3.351, 10.223, -11.827], [-0.229, 6.12, -10.918], [-3.184, 6.174, -10.824], [2.899, 6.159, -10.829], [-6.324, 6.158, -10.864], [-0.198, 9.495, -10.339], [1.357, 3.321, -10.33], [1.352, 8.397, -10.098], [-4.702, 8.379, -10.022], [-1.74, 8.445, -10.035], [-0.238, 2.33, -10.005], [1.296, 6.412, -9.851], [-1.654, 6.469, -9.729], [-4.784, 6.429, -9.812], [4.406, 6.479, -9.678], [-1.774, 2.801, -9.106], [-3.247, 8.891, -9.066], [1.432, 4.623, -8.924], [-4.65, 4.63, -8.909], [-1.648, 4.639, -8.818], [-3.144, 10.738, -8.806], [-0.046, 6.714, -8.233], [-3.049, 6.858, -8.173], [-6.131, 6.712, -8.19], [3.031, 6.832, -8.177], [-0.03, 4.889, -7.469], [-6.114, 4.891, -7.451], [-2.928, 2.862, -7.309], [-3.073, 4.922, -7.46], [3.001, 4.904, -7.466], [-4.449, 8.999, -7.265], [-1.558, 9.036, -7.213], [-0.032, 2.918, -7.198], [0.018, 8.041, -6.926], [-6.058, 8.058, -6.909], [-1.45, 1.826, -6.68], [-2.977, 7.956, -6.657], [-3.068, 11.356, -6.272], [-4.561, 5.168, -6.3], [1.51, 5.176, -6.306], [-1.548, 5.226, -6.277], [0.012, 7.675, -5.12], [-1.523, 1.41, -4.973], [-3.037, 7.52, -4.958], [-6.064, 7.669, -5.111], [-3.038, 10.878, -4.484], [-4.557, 4.751, -4.484], [1.519, 4.751, -4.484], [-1.519, 4.751, -4.484], [0.0, 3.757, -4.196], [-4.557, 9.885, -4.196], [-3.038, 3.757, -4.196], [-1.519, 9.885, -4.196], [0.0, 1.848, -3.866], [-4.557, 7.976, -3.866], [1.519, 7.976, -3.866], [-1.519, 7.976, -3.866], [-3.038, 12.213, -3.178], [-4.557, 6.085, -3.178], [1.519, 6.085, -3.178], [-1.519, 6.085, -3.178], [0.0, 8.141, -2.462], [-1.519, 2.013, -2.462], [-3.038, 8.141, -2.462], [-6.076, 8.141, -2.462], [0.0, 6.251, -1.775], [3.038, 6.251, -1.775], [-3.038, 6.251, -1.775], [-6.076, 6.251, -1.775], [0.0, 4.341, -1.445], [3.038, 4.341, -1.445], [-3.038, 4.341, -1.445], [-1.519, 10.469, -1.445], [0.0, 9.476, -1.156], [-1.519, 3.348, -1.156], [-3.038, 9.476, -1.156], [1.519, 3.348, -1.156], [0.0, 0.476, -0.616], [-4.557, 6.604, -0.616], [1.519, 6.604, -0.616], [-1.519, 6.604, -0.616], [0.0, 9.008, 0.616], [-1.519, 2.88, 0.616], [-3.038, 9.008, 0.616], [1.519, 2.88, 0.616], [0.0, 0.008, 1.156], [-4.557, 6.136, 1.156], [1.519, 6.136, 1.156], [-1.519, 6.136, 1.156], [0.0, 5.143, 1.445], [3.038, 5.143, 1.445], [-3.038, 5.143, 1.445], [-6.076, 5.143, 1.445], [0.0, 3.233, 1.775], [-4.557, 9.361, 1.775], [-3.038, 3.233, 1.775], [-1.519, 9.361, 1.775], [0.0, 1.343, 2.462], [-4.557, 7.471, 2.462], [1.519, 7.471, 2.462], [-1.519, 7.471, 2.462], [0.0, 9.527, 3.178], [-1.519, 3.399, 3.178], [-3.038, 9.527, 3.178], [1.519, 3.399, 3.178], [0.0, 7.636, 3.866], [-1.519, 1.509, 3.866], [-3.038, 7.636, 3.866], [-6.076, 7.636, 3.866], [0.0, 5.727, 4.196], [3.038, 5.727, 4.196], [-3.038, 5.727, 4.196], [-6.076, 5.727, 4.196], [-4.557, 4.734, 4.484], [-1.519, 4.734, 4.484], [-3.038, 10.861, 4.484], [1.519, 4.734, 4.484], [0.002, 1.88, 5.039], [-4.561, 8.002, 5.048], [1.522, 8.0, 5.05], [-1.52, 7.997, 5.048], [-4.554, 4.27, 6.272], [-1.515, 4.276, 6.27], [-3.035, 10.394, 6.272], [1.512, 4.279, 6.274], [-1.518, 7.524, 6.802], [0.002, 1.426, 6.794], [1.531, 7.541, 6.81], [-4.565, 7.551, 6.81], [-3.049, 6.558, 7.17], [3.051, 6.552, 7.164], [0.009, 6.562, 7.19], [-6.083, 6.556, 7.192], [-1.516, 10.748, 7.383], [-3.027, 4.628, 7.395], [3.03, 4.626, 7.389], [-0.003, 4.634, 7.406], [0.006, 2.745, 8.13], [-3.037, 2.747, 8.142], [-1.516, 8.854, 8.14], [-4.561, 8.877, 8.157], [-4.558, 4.795, 8.837], [-1.523, 4.817, 8.849], [-3.03, 10.916, 8.823], [1.521, 4.815, 8.848], [0.024, 9.042, 9.484], [-3.055, 9.045, 9.508], [-1.457, 2.971, 9.59], [1.463, 2.974, 9.587], [-3.047, 7.173, 9.914], [3.018, 7.163, 9.923], [-0.005, 7.169, 10.012], [-0.004, 0.084, 9.961], [-6.048, 7.163, 10.001], [-4.531, 6.16, 10.047], [-1.525, 6.152, 10.129], [1.496, 6.136, 10.126], [-1.522, 9.302, 10.736], [-3.046, 3.229, 10.746], [0.012, 3.166, 10.791], [-4.551, 9.373, 10.777], [-3.021, 11.656, 11.773], [-4.597, 5.452, 11.844], [-1.649, 5.665, 11.882], [1.652, 5.687, 11.921], [-1.565, 10.517, 12.076], [3.011, 4.487, 12.122], [-2.962, 4.437, 12.151], [-0.191, 7.712, 12.695], [-1.445, 1.649, 12.62], [-5.877, 7.731, 12.665], [-0.014, 4.267, 13.329], [-2.881, 3.616, 13.735], [-1.68, 9.905, 13.782], [-4.557, 9.898, 13.808], [0.119, 1.865, 14.768], [-3.091, 8.759, 14.331], [4.323, 5.657, 15.427], [0.186, 11.421, 14.908], [1.761, 2.904, 16.237], [-1.946, 2.744, 15.899], [-1.626, 7.628, 17.446], [1.934, 6.183, 19.709], [-0.273, 11.413, 19.662]]}, "structure_relaxed_in_r2scan": {"lattice_angstrom": [[4.557, 6.128, 0.0], [-7.596, 6.128, 0.0], [-2.777, 0.68, 36.62]], "species": ["K", "K", "K", "K", "K", "O", "O", "K", "O", "O", "O", "O", "Ga", "Ga", "O", "O", "O", "O", "Ga", "Ga", "Ga", "Ga", "Ga", "Ga", "O", "O", "O", "O", "O", "O", "O", "O", "Ga", "Ga", "O", "Ga", "Ga", "O", "O", "O", "Ga", "Ga", "Ga", "Ga", "O", "O", "O", "O", "O", "O", "O", "O", "Ga", "Ga", "Ga", "Ga", "O", "O", "O", "O", "Ga", "Ga", "Ga", "Ga", "O", "O", "O", "O", "O", "O", "O", "O", "Ga", "Ga", "Ga", "Ga", "O", "O", "O", "O", "Ga", "Ga", "Ga", "Ga", "O", "O", "O", "O", "O", "O", "O", "O", "Ga", "Ga", "Ga", "Ga", "O", "O", "O", "O", "Ga", "Ga", "Ga", "Ga", "O", "O", "O", "O", "O", "O", "O", "O", "Ga", "Ga", "Ga", "Ga", "O", "O", "O", "O", "Ga", "Ga", "Ga", "Ga", "O", "O", "O", "O", "O", "O", "O", "O", "Ga", "Ga", "Ga", "Ga", "O", "O", "O", "O", "Ga", "Ga", "Ga", "Ga", "O", "O", "O", "O", "O", "O", "O", "O", "Ga", "Ga", "Ga", "Ga", "O", "O", "O", "Ga", "O", "Ga", "Ga", "Ga", "O", "O", "O", "O", "O", "O", "O", "O", "Ga", "Ga", "Ga", "K", "K", "K", "K", "O", "O", "O", "O", "Ga", "K", "K", "K", "K", "K", "K", "K"], "cartesian_positions_angstrom": [[1.318, 5.767, -13.088], [-1.429, 7.752, -12.805], [-4.802, 5.936, -13.004], [-0.056, 1.621, -12.724], [-2.083, 4.12, -11.981], [1.368, 3.572, -12.067], [-0.226, 9.796, -12.055], [-3.488, 10.231, -11.925], [-0.278, 6.142, -10.91], [-3.227, 6.172, -10.809], [2.856, 6.169, -10.817], [-6.362, 6.161, -10.87], [-0.231, 9.487, -10.312], [1.304, 3.337, -10.314], [1.305, 8.397, -10.054], [-4.763, 8.386, -10.007], [-1.777, 8.448, -9.993], [-0.269, 2.332, -9.979], [1.25, 6.42, -9.879], [-1.703, 6.485, -9.748], [-4.826, 6.427, -9.845], [4.362, 6.493, -9.72], [-1.812, 2.825, -9.119], [-3.305, 8.929, -9.096], [1.415, 4.636, -8.897], [-4.66, 4.64, -8.885], [-1.65, 4.646, -8.798], [-3.162, 10.756, -8.791], [-0.044, 6.713, -8.204], [-3.036, 6.842, -8.14], [-6.125, 6.712, -8.181], [3.046, 6.824, -8.142], [-0.032, 4.9, -7.473], [-6.112, 4.9, -7.463], [-2.92, 2.88, -7.291], [-3.084, 4.951, -7.464], [2.992, 4.939, -7.464], [-4.445, 9.014, -7.261], [-1.533, 9.058, -7.161], [-0.012, 2.935, -7.154], [0.034, 8.052, -6.924], [-6.045, 8.057, -6.912], [-1.436, 1.848, -6.686], [-2.959, 7.979, -6.672], [-3.069, 11.352, -6.259], [-4.564, 5.18, -6.284], [1.51, 5.184, -6.287], [-1.549, 5.226, -6.263], [0.016, 7.681, -5.097], [-1.518, 1.434, -4.966], [-3.037, 7.554, -4.958], [-6.061, 7.677, -5.089], [-3.038, 10.878, -4.484], [-4.557, 4.751, -4.484], [1.519, 4.751, -4.484], [-1.519, 4.751, -4.484], [0.0, 3.757, -4.196], [-4.557, 9.885, -4.196], [-3.038, 3.757, -4.196], [-1.519, 9.885, -4.196], [0.0, 1.848, -3.866], [-4.557, 7.976, -3.866], [1.519, 7.976, -3.866], [-1.519, 7.976, -3.866], [-3.038, 12.213, -3.178], [-4.557, 6.085, -3.178], [1.519, 6.085, -3.178], [-1.519, 6.085, -3.178], [0.0, 8.141, -2.462], [-1.519, 2.013, -2.462], [-3.038, 8.141, -2.462], [-6.076, 8.141, -2.462], [0.0, 6.251, -1.775], [3.038, 6.251, -1.775], [-3.038, 6.251, -1.775], [-6.076, 6.251, -1.775], [0.0, 4.341, -1.445], [3.038, 4.341, -1.445], [-3.038, 4.341, -1.445], [-1.519, 10.469, -1.445], [0.0, 9.476, -1.156], [-1.519, 3.348, -1.156], [-3.038, 9.476, -1.156], [1.519, 3.348, -1.156], [0.0, 0.476, -0.616], [-4.557, 6.604, -0.616], [1.519, 6.604, -0.616], [-1.519, 6.604, -0.616], [0.0, 9.008, 0.616], [-1.519, 2.88, 0.616], [-3.038, 9.008, 0.616], [1.519, 2.88, 0.616], [0.0, 0.008, 1.156], [-4.557, 6.136, 1.156], [1.519, 6.136, 1.156], [-1.519, 6.136, 1.156], [0.0, 5.143, 1.445], [3.038, 5.143, 1.445], [-3.038, 5.143, 1.445], [-6.076, 5.143, 1.445], [0.0, 3.233, 1.775], [-4.557, 9.361, 1.775], [-3.038, 3.233, 1.775], [-1.519, 9.361, 1.775], [0.0, 1.343, 2.462], [-4.557, 7.471, 2.462], [1.519, 7.471, 2.462], [-1.519, 7.471, 2.462], [0.0, 9.527, 3.178], [-1.519, 3.399, 3.178], [-3.038, 9.527, 3.178], [1.519, 3.399, 3.178], [0.0, 7.636, 3.866], [-1.519, 1.509, 3.866], [-3.038, 7.636, 3.866], [-6.076, 7.636, 3.866], [0.0, 5.727, 4.196], [3.038, 5.727, 4.196], [-3.038, 5.727, 4.196], [-6.076, 5.727, 4.196], [-4.557, 4.734, 4.484], [-1.519, 4.734, 4.484], [-3.038, 10.861, 4.484], [1.519, 4.734, 4.484], [0.001, 1.864, 5.026], [-4.56, 7.988, 5.036], [1.521, 7.986, 5.036], [-1.518, 7.986, 5.033], [-4.553, 4.273, 6.259], [-1.516, 4.282, 6.263], [-3.041, 10.392, 6.257], [1.517, 4.279, 6.264], [-1.519, 7.53, 6.807], [0.001, 1.423, 6.799], [1.527, 7.541, 6.816], [-4.561, 7.547, 6.816], [-3.044, 6.544, 7.121], [3.047, 6.542, 7.12], [0.005, 6.552, 7.145], [-6.081, 6.549, 7.144], [-1.517, 10.745, 7.39], [-3.028, 4.623, 7.412], [3.031, 4.62, 7.407], [-0.0, 4.63, 7.42], [0.006, 2.75, 8.11], [-3.038, 2.748, 8.129], [-1.514, 8.866, 8.123], [-4.562, 8.876, 8.141], [-4.56, 4.801, 8.809], [-1.514, 4.828, 8.829], [-3.03, 10.929, 8.799], [1.517, 4.82, 8.832], [0.03, 9.048, 9.5], [-3.055, 9.046, 9.518], [-1.461, 2.975, 9.6], [1.463, 2.97, 9.597], [-3.041, 7.167, 9.884], [3.015, 7.166, 9.887], [0.003, 7.175, 9.987], [-0.005, 0.086, 9.977], [-6.044, 7.158, 9.961], [-4.528, 6.156, 10.058], [-1.515, 6.158, 10.142], [1.499, 6.138, 10.139], [-1.513, 9.331, 10.691], [-3.039, 3.254, 10.719], [0.009, 3.164, 10.765], [-4.556, 9.388, 10.732], [-3.017, 11.64, 11.743], [-4.592, 5.441, 11.817], [-1.627, 5.653, 11.874], [1.653, 5.668, 11.904], [-1.56, 10.508, 12.086], [3.013, 4.476, 12.132], [-2.954, 4.448, 12.174], [-0.177, 7.688, 12.858], [-1.433, 1.654, 12.66], [-5.867, 7.715, 12.736], [0.007, 4.307, 13.508], [-2.892, 3.599, 13.727], [-1.676, 9.876, 13.76], [-4.555, 9.874, 13.785], [0.105, 1.858, 14.727], [-3.088, 8.725, 14.342], [4.199, 5.669, 15.478], [0.167, 11.301, 15.064], [1.738, 2.801, 16.33], [-1.95, 2.723, 15.991], [-1.605, 7.571, 17.607], [2.012, 5.819, 19.769], [-0.318, 11.284, 19.829]]}}, {"contact_face": "(211)", "contact_strains_percent": [6.3, 0.3], "area_angstrom2": 74.5, "formula": "Ga61K16O95", "electron_barrier_eV": -0.31, "hole_barrier_eV": 4.5, "interface_energy_J_per_m2": -0.57, "rough_electron_barriers_at_the_semiconductors_upper_and_lower_faces_from_the_field_in_its_middle_eV": [0.01, -0.64], "k_mesh": [4, 4, 1], "largest_force_eV_per_angstrom": 0.052, "relaxation_settled": true, "thickest_mixed_layer_angstrom": 2.4, "contact_atoms": 16, "contact_atoms_over_3.6_angstrom_from_the_semiconductors": 2, "structure_from_the_learned_potential": {"lattice_angstrom": [[4.557, 6.128, 0.0], [-7.596, 6.128, 0.0], [0.282, 4.654, 32.015]], "species": ["K", "K", "K", "K", "K", "O", "O", "K", "O", "O", "O", "O", "Ga", "Ga", "O", "O", "O", "O", "Ga", "Ga", "Ga", "Ga", "Ga", "Ga", "O", "O", "O", "O", "O", "O", "O", "O", "Ga", "Ga", "O", "Ga", "Ga", "O", "O", "O", "Ga", "Ga", "Ga", "Ga", "O", "O", "O", "O", "O", "O", "O", "O", "Ga", "Ga", "Ga", "Ga", "O", "O", "O", "O", "Ga", "Ga", "Ga", "Ga", "O", "O", "O", "O", "O", "O", "O", "O", "Ga", "Ga", "Ga", "Ga", "O", "O", "O", "O", "Ga", "Ga", "Ga", "Ga", "O", "O", "O", "O", "O", "O", "O", "O", "Ga", "Ga", "Ga", "Ga", "O", "O", "O", "O", "Ga", "Ga", "Ga", "Ga", "O", "O", "O", "O", "O", "O", "O", "O", "Ga", "Ga", "Ga", "Ga", "O", "O", "O", "O", "Ga", "Ga", "Ga", "Ga", "O", "O", "O", "O", "O", "O", "O", "O", "Ga", "Ga", "Ga", "Ga", "O", "O", "O", "O", "Ga", "Ga", "Ga", "Ga", "O", "O", "O", "O", "O", "O", "O", "Ga", "Ga", "Ga", "O", "K", "K", "Ga", "O", "O", "O", "O", "K", "O", "Ga", "K", "K", "K", "K", "K", "K", "K"], "cartesian_positions_angstrom": [[1.337, 5.644, -13.019], [-1.481, 7.59, -12.623], [-4.868, 7.349, -12.624], [-0.444, 1.555, -12.46], [-2.096, 4.229, -11.934], [1.297, 3.398, -12.126], [-0.285, 9.844, -12.183], [-3.108, 10.377, -11.825], [-0.258, 6.102, -10.915], [-3.21, 6.222, -10.806], [2.87, 6.119, -10.802], [-6.358, 6.229, -10.84], [-0.214, 9.52, -10.402], [1.295, 3.318, -10.325], [1.32, 8.41, -10.167], [-4.733, 8.398, -10.061], [-1.756, 8.47, -10.061], [-0.297, 2.335, -9.959], [1.267, 6.401, -9.856], [-1.671, 6.49, -9.704], [-4.806, 6.412, -9.782], [4.374, 6.495, -9.636], [-1.854, 2.833, -9.115], [-3.281, 8.907, -9.092], [1.397, 4.613, -8.926], [-4.657, 4.625, -8.936], [-1.672, 4.658, -8.815], [-3.15, 10.744, -8.8], [-0.06, 6.717, -8.244], [-3.064, 6.876, -8.174], [-6.134, 6.711, -8.185], [3.01, 6.807, -8.156], [-0.033, 4.879, -7.469], [-6.118, 4.88, -7.455], [-2.93, 2.866, -7.343], [-3.074, 4.944, -7.449], [2.994, 4.909, -7.45], [-4.463, 9.011, -7.285], [-1.556, 9.04, -7.218], [-0.033, 2.917, -7.18], [0.013, 8.045, -6.931], [-6.063, 8.056, -6.897], [-1.451, 1.83, -6.687], [-2.982, 7.984, -6.662], [-3.072, 11.342, -6.274], [-4.565, 5.156, -6.311], [1.502, 5.172, -6.305], [-1.548, 5.23, -6.28], [0.015, 7.679, -5.128], [-1.523, 1.409, -4.981], [-3.04, 7.522, -4.97], [-6.061, 7.661, -5.104], [-3.038, 10.878, -4.484], [-4.557, 4.751, -4.484], [1.519, 4.751, -4.484], [-1.519, 4.751, -4.484], [0.0, 3.757, -4.196], [-4.557, 9.885, -4.196], [-3.038, 3.757, -4.196], [-1.519, 9.885, -4.196], [0.0, 1.848, -3.866], [-4.557, 7.976, -3.866], [1.519, 7.976, -3.866], [-1.519, 7.976, -3.866], [-3.038, 12.213, -3.178], [-4.557, 6.085, -3.178], [1.519, 6.085, -3.178], [-1.519, 6.085, -3.178], [0.0, 8.141, -2.462], [-1.519, 2.013, -2.462], [-3.038, 8.141, -2.462], [-6.076, 8.141, -2.462], [0.0, 6.251, -1.775], [3.038, 6.251, -1.775], [-3.038, 6.251, -1.775], [-6.076, 6.251, -1.775], [0.0, 4.341, -1.445], [3.038, 4.341, -1.445], [-3.038, 4.341, -1.445], [-1.519, 10.469, -1.445], [0.0, 9.476, -1.156], [-1.519, 3.348, -1.156], [-3.038, 9.476, -1.156], [1.519, 3.348, -1.156], [0.0, 0.476, -0.616], [-4.557, 6.604, -0.616], [1.519, 6.604, -0.616], [-1.519, 6.604, -0.616], [0.0, 9.008, 0.616], [-1.519, 2.88, 0.616], [-3.038, 9.008, 0.616], [1.519, 2.88, 0.616], [0.0, 0.008, 1.156], [-4.557, 6.136, 1.156], [1.519, 6.136, 1.156], [-1.519, 6.136, 1.156], [0.0, 5.143, 1.445], [3.038, 5.143, 1.445], [-3.038, 5.143, 1.445], [-6.076, 5.143, 1.445], [0.0, 3.233, 1.775], [-4.557, 9.361, 1.775], [-3.038, 3.233, 1.775], [-1.519, 9.361, 1.775], [0.0, 1.343, 2.462], [-4.557, 7.471, 2.462], [1.519, 7.471, 2.462], [-1.519, 7.471, 2.462], [0.0, 9.527, 3.178], [-1.519, 3.399, 3.178], [-3.038, 9.527, 3.178], [1.519, 3.399, 3.178], [0.0, 7.636, 3.866], [-1.519, 1.509, 3.866], [-3.038, 7.636, 3.866], [-6.076, 7.636, 3.866], [0.0, 5.727, 4.196], [3.038, 5.727, 4.196], [-3.038, 5.727, 4.196], [-6.076, 5.727, 4.196], [-4.557, 4.734, 4.484], [-1.519, 4.734, 4.484], [-3.038, 10.861, 4.484], [1.519, 4.734, 4.484], [0.001, 1.899, 5.065], [-4.553, 7.937, 5.091], [1.51, 8.011, 5.04], [-1.522, 7.988, 5.023], [-4.613, 4.31, 6.273], [-1.516, 4.42, 6.375], [-3.045, 10.472, 6.279], [1.599, 4.236, 6.243], [-1.563, 7.523, 6.756], [1.494, 7.585, 6.797], [0.0, 1.404, 6.804], [-4.566, 7.439, 6.842], [3.021, 6.651, 7.232], [-0.021, 6.608, 7.23], [-3.023, 6.535, 7.301], [-6.119, 6.585, 7.334], [0.117, 4.706, 7.279], [-3.192, 4.605, 7.476], [3.086, 4.767, 7.441], [-1.522, 10.727, 7.524], [-2.949, 2.773, 8.062], [-1.599, 8.826, 8.042], [-0.076, 2.769, 8.189], [-4.607, 8.743, 8.23], [1.46, 4.901, 8.709], [-3.11, 10.902, 8.815], [-4.527, 4.882, 8.868], [-2.989, 9.072, 9.244], [1.466, 3.141, 9.258], [-1.66, 2.712, 9.386], [-1.849, 4.488, 9.926], [-0.67, 6.986, 9.851], [-6.222, 6.408, 10.25], [-3.676, 4.484, 10.506], [-1.305, 1.538, 10.719], [-3.805, 2.695, 11.093], [-2.752, 8.7, 10.932], [1.573, 2.862, 10.983], [3.099, 5.07, 11.01], [-4.3, 5.402, 11.933], [1.918, 7.811, 12.098], [-4.422, 7.843, 12.544], [-0.315, 4.043, 12.098], [-1.19, 9.43, 12.648], [1.187, 11.068, 14.354], [4.25, 6.77, 15.096], [0.278, 6.915, 15.712], [-4.304, 8.716, 17.266]]}, "structure_relaxed_in_r2scan": {"lattice_angstrom": [[4.557, 6.128, 0.0], [-7.596, 6.128, 0.0], [0.745, 4.569, 31.875]], "species": ["K", "K", "K", "K", "K", "O", "O", "K", "O", "O", "O", "O", "Ga", "Ga", "O", "O", "O", "O", "Ga", "Ga", "Ga", "Ga", "Ga", "Ga", "O", "O", "O", "O", "O", "O", "O", "O", "Ga", "Ga", "O", "Ga", "Ga", "O", "O", "O", "Ga", "Ga", "Ga", "Ga", "O", "O", "O", "O", "O", "O", "O", "O", "Ga", "Ga", "Ga", "Ga", "O", "O", "O", "O", "Ga", "Ga", "Ga", "Ga", "O", "O", "O", "O", "O", "O", "O", "O", "Ga", "Ga", "Ga", "Ga", "O", "O", "O", "O", "Ga", "Ga", "Ga", "Ga", "O", "O", "O", "O", "O", "O", "O", "O", "Ga", "Ga", "Ga", "Ga", "O", "O", "O", "O", "Ga", "Ga", "Ga", "Ga", "O", "O", "O", "O", "O", "O", "O", "O", "Ga", "Ga", "Ga", "Ga", "O", "O", "O", "O", "Ga", "Ga", "Ga", "Ga", "O", "O", "O", "O", "O", "O", "O", "O", "Ga", "Ga", "Ga", "Ga", "O", "O", "O", "O", "Ga", "Ga", "Ga", "Ga", "O", "O", "O", "O", "O", "O", "O", "Ga", "Ga", "Ga", "O", "K", "K", "Ga", "O", "O", "O", "O", "K", "O", "Ga", "K", "K", "K", "K", "K", "K", "K"], "cartesian_positions_angstrom": [[1.339, 5.518, -13.127], [-1.316, 7.605, -12.779], [-4.884, 7.36, -12.642], [-0.479, 1.594, -12.538], [-2.17, 4.278, -12.056], [1.27, 3.372, -12.069], [-0.303, 9.895, -12.181], [-3.119, 10.401, -11.957], [-0.286, 6.099, -10.925], [-3.244, 6.213, -10.792], [2.841, 6.123, -10.807], [-6.388, 6.219, -10.822], [-0.243, 9.541, -10.417], [1.263, 3.304, -10.293], [1.282, 8.421, -10.181], [-4.767, 8.387, -10.023], [-1.768, 8.471, -10.074], [-0.326, 2.325, -9.915], [1.235, 6.401, -9.888], [-1.699, 6.497, -9.744], [-4.838, 6.416, -9.784], [4.328, 6.491, -9.66], [-1.899, 2.869, -9.152], [-3.291, 8.923, -9.134], [1.383, 4.615, -8.91], [-4.672, 4.628, -8.924], [-1.673, 4.674, -8.808], [-3.156, 10.741, -8.792], [-0.049, 6.718, -8.243], [-3.049, 6.874, -8.156], [-6.122, 6.705, -8.158], [3.026, 6.772, -8.13], [-0.031, 4.887, -7.479], [-6.117, 4.882, -7.462], [-2.918, 2.868, -7.35], [-3.076, 4.971, -7.455], [2.989, 4.912, -7.448], [-4.467, 9.02, -7.26], [-1.534, 9.051, -7.19], [-0.015, 2.931, -7.137], [0.03, 8.045, -6.937], [-6.054, 8.057, -6.892], [-1.438, 1.835, -6.706], [-2.974, 8.007, -6.674], [-3.068, 11.337, -6.26], [-4.561, 5.161, -6.297], [1.498, 5.182, -6.289], [-1.546, 5.229, -6.27], [0.018, 7.688, -5.109], [-1.522, 1.441, -4.976], [-3.038, 7.555, -4.965], [-6.06, 7.663, -5.08], [-3.038, 10.878, -4.484], [-4.557, 4.751, -4.484], [1.519, 4.751, -4.484], [-1.519, 4.751, -4.484], [0.0, 3.757, -4.196], [-4.557, 9.885, -4.196], [-3.038, 3.757, -4.196], [-1.519, 9.885, -4.196], [0.0, 1.848, -3.866], [-4.557, 7.976, -3.866], [1.519, 7.976, -3.866], [-1.519, 7.976, -3.866], [-3.038, 12.213, -3.178], [-4.557, 6.085, -3.178], [1.519, 6.085, -3.178], [-1.519, 6.085, -3.178], [0.0, 8.141, -2.462], [-1.519, 2.013, -2.462], [-3.038, 8.141, -2.462], [-6.076, 8.141, -2.462], [0.0, 6.251, -1.775], [3.038, 6.251, -1.775], [-3.038, 6.251, -1.775], [-6.076, 6.251, -1.775], [0.0, 4.341, -1.445], [3.038, 4.341, -1.445], [-3.038, 4.341, -1.445], [-1.519, 10.469, -1.445], [0.0, 9.476, -1.156], [-1.519, 3.348, -1.156], [-3.038, 9.476, -1.156], [1.519, 3.348, -1.156], [0.0, 0.476, -0.616], [-4.557, 6.604, -0.616], [1.519, 6.604, -0.616], [-1.519, 6.604, -0.616], [0.0, 9.008, 0.616], [-1.519, 2.88, 0.616], [-3.038, 9.008, 0.616], [1.519, 2.88, 0.616], [0.0, 0.008, 1.156], [-4.557, 6.136, 1.156], [1.519, 6.136, 1.156], [-1.519, 6.136, 1.156], [0.0, 5.143, 1.445], [3.038, 5.143, 1.445], [-3.038, 5.143, 1.445], [-6.076, 5.143, 1.445], [0.0, 3.233, 1.775], [-4.557, 9.361, 1.775], [-3.038, 3.233, 1.775], [-1.519, 9.361, 1.775], [0.0, 1.343, 2.462], [-4.557, 7.471, 2.462], [1.519, 7.471, 2.462], [-1.519, 7.471, 2.462], [0.0, 9.527, 3.178], [-1.519, 3.399, 3.178], [-3.038, 9.527, 3.178], [1.519, 3.399, 3.178], [0.0, 7.636, 3.866], [-1.519, 1.509, 3.866], [-3.038, 7.636, 3.866], [-6.076, 7.636, 3.866], [0.0, 5.727, 4.196], [3.038, 5.727, 4.196], [-3.038, 5.727, 4.196], [-6.076, 5.727, 4.196], [-4.557, 4.734, 4.484], [-1.519, 4.734, 4.484], [-3.038, 10.861, 4.484], [1.519, 4.734, 4.484], [-0.005, 1.877, 5.045], [-4.556, 7.926, 5.068], [1.508, 7.985, 5.016], [-1.522, 7.973, 5.006], [-4.599, 4.306, 6.26], [-1.523, 4.383, 6.339], [-3.055, 10.445, 6.258], [1.579, 4.228, 6.226], [-1.565, 7.503, 6.754], [1.481, 7.526, 6.778], [-0.027, 1.43, 6.822], [-4.578, 7.423, 6.837], [3.015, 6.601, 7.156], [-0.038, 6.554, 7.186], [-3.033, 6.514, 7.244], [-6.143, 6.576, 7.271], [0.089, 4.638, 7.305], [-3.165, 4.583, 7.515], [3.072, 4.733, 7.448], [-1.526, 10.72, 7.509], [-2.979, 2.719, 8.007], [-1.613, 8.815, 8.015], [-0.094, 2.772, 8.166], [-4.61, 8.74, 8.196], [1.455, 4.884, 8.703], [-3.123, 10.878, 8.806], [-4.595, 4.908, 8.814], [-2.996, 9.051, 9.243], [1.436, 3.113, 9.24], [-1.941, 2.692, 9.541], [-1.946, 4.596, 9.607], [-0.57, 7.018, 9.851], [-6.329, 6.409, 10.315], [-3.707, 4.608, 10.441], [-1.22, 1.572, 10.785], [-3.537, 2.758, 10.832], [-2.644, 8.623, 10.893], [1.662, 2.836, 10.944], [3.082, 5.072, 11.108], [-4.369, 5.383, 11.902], [2.013, 7.926, 12.225], [-4.345, 7.846, 12.547], [-0.276, 4.108, 11.949], [-1.043, 9.277, 12.639], [1.147, 11.096, 14.364], [4.297, 7.608, 15.186], [0.56, 6.482, 15.26], [-3.902, 8.864, 17.091]]}}], "notes_on_the_results": {"notes": ["at electron barriers under 0.31 eV the Fermi level is inside r²SCAN's own conduction band, whose electrons may hold the barrier up", "in all of its cells the two crystals have mixed, so the interface isn't abrupt: the barrier there is that of the mixed layer found, and not of the contact's own crystal and face, and the interface energy includes the heat of that reaction, as far as this thin cell and short search let it go", "the search could add or remove atoms at the chemical potentials given, as if from a reservoir, and the interface energy includes what that gained; had the two crystals been their only source, with pure elements left over, the same cells would give −0.04 J/m², or less if those elements reacted in turn", "in cells 1 and 2 the thin contact has sheared, changed its structure or lost its order, as most atoms in its middle have left its crystal's sites, and the interface energy includes what that gained", "the valence edge is the highest level on the k-mesh, without spin–orbit coupling, so the gap and the hole barrier may be a little over this method's converged values"]}, "run_times": ["structure search with the learned potential PET-MAD, 2 runs (172 to 191 atoms): 750 to 751 s each on 16 vCPUs (AMD EPYC).", "r²SCAN relaxation, 2 runs (172 to 191 atoms): 322 to 455 s each on 16 vCPUs (Intel Xeon).", "r²SCAN single point (191 atoms): 1,249 s on 16 vCPUs (AMD EPYC).", "r²SCAN single point (172 atoms): 225 s on 16 vCPUs (AMD EPYC)."]}